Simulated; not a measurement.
{"formula": "Zr6FeZn", "space_group": "I4/mmm", "property": "electric field gradients and quadrupole couplings", "method": {"name": "r²SCAN", "program": "dft", "known_error": "In our tests on 74 crystals, none a known magnet or with a U, 83 quadrupole couplings lay typically 10% from the measured ones, but small ones can be far off, and in four salts with nearly degenerate d orbitals Fe's Mössbauer splittings were mostly 1.6 to 3 times too large."}, "notes": ["The gradients are for atoms at rest. Vzz is the tensor's principal value of largest size. A coupling is the size of eQVzz/h, for the isotope's tabulated quadrupole moment Q (Stone, IAEA, INDC(NDS)-0833, 2021). A site's number counts its element's sites in the structure's order.", "The gradients are those of the magnetic state, whose order, uneven filling of the orbitals or slight distortion can give a site a gradient or an asymmetry that the structure's symmetry forbids. Where it makes a site's atoms differ, the largest is given. An NQR line leaves out the hyperfine field of that order, which would split it.", "The remaining notes are on the crystal's structure and ground state.", "r²SCAN puts the magnetic metals Cr, Fe and Co too low in energy beside many of their compounds, so one that has been made can seem unstable, most of all where that element is among its competing phases.", "r²SCAN can give a metal moments that are too large, or that the real one lacks, and can choose the wrong order."], "caution": "Some of these results are doubtful; see the notes after them.", "structure": {"cell": {"a": 4.575, "c": 15.621}, "sites": [["Zr", "4e", 0, 0, 0.2494], ["Zr", "8g", 0, 0.5, 0.1087], ["Fe", "2a", 0, 0, 0], ["Zn", "2b", 0, 0, 0.5]], "relaxed_in": "r²SCAN", "starting_structure": "a calculated one from the Alexandria database"}, "values": {"sites": {"Zr1": {"Vzz_1e21_V_per_m2": -0.65, "asymmetry": 0.0, "isotope": "91Zr", "quadrupole_coupling_size_MHz": 2.78, "highest_NQR_line_MHz": 0.833}, "Zr2": {"Vzz_1e21_V_per_m2": -0.79, "asymmetry": 0.72, "isotope": "91Zr", "quadrupole_coupling_size_MHz": 3.37, "highest_NQR_line_MHz": 0.934}, "Fe": {"Vzz_1e21_V_per_m2": -1.43, "asymmetry": 0.0}, "Zn": {"Vzz_1e21_V_per_m2": -1.38, "asymmetry": 0.0, "Vzz_axis": "along c", "isotope": "67Zn", "quadrupole_coupling_size_MHz": 4.06, "highest_NQR_line_MHz": 1.22}}}, "ground_state": {"method": "r²SCAN", "program": "dft", "energy_above_hull_meV_per_atom": 66, "magnetic_order": "antiferromagnetic"}, "notes_on_the_results": {"notes": ["At Zr1, Zr2 and Fe, a coarser mesh of k-points may change the gradient by up to a quarter, or by 0.04 × 10²¹ V/m² where it is small."]}, "run_times": {"this_property": ["r²SCAN single point with electric field gradients, 2 runs (16 atoms, spin-polarised): 24 s (256 k-points) and 36 s (588 k-points) on 16 vCPUs (AMD EPYC)."]}}